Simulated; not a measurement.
{"material": "amorphous SiO₂/largely crystalline HfO₂ with an oxide layer of Tm, at 10.9×10¹⁴ cations/cm²", "family": "thinner and thicker dipole layers between amorphous silica and largely crystalline hafnia", "design": {"dopant": "Tm", "codopant": null, "share": 50, "cations": 12}, "added_cations_1e14_per_cm2": {"Tm": 10.88}, "method": "Learned potentials made this structure. NEP89 quenched the two films, and PET-MAD relaxed them, and then, with every mass set to 25 u, melted the middle of the stack at 5000 K, held it at 3200 K for 4.5 ps, cooled it to 1400 K in 9 ps and then to 100 K, and relaxed it. r²SCAN in our DFT code at 500 eV (PAW, Γ point, dipole correction) then relaxed it for up to 12 steps, towards 0.12 eV/Å. Atoms tagged 0 stayed where the potentials put them, and those tagged 2 moved as one body. The undoped stacks' and crystalline oxides' values were calculated beforehand in our DFT code, with the same PAW files. A threshold shift is the vacuum step of a blank, which is the same stack with a layer of HfO₂, less this stack's. The learned potential is poor for open 4f shells, so it melted Lu in place of Tm, and only the DFT relaxation tells the two apart. There Tm is trivalent, with its 4f electrons held in the core, so their levels are left out of the gap. The blank's layer has as many cations as this one. What HSE06 adds to the blank is taken from a blank with eight. No cell was tested for whether bonds still join the silica to the hafnia.", "check_against_measurements": "At this dose the method failed its check. With La, Al and Y, mean shifts from the blank were 0.37 V off, where predicting no shift gives 0.29, though the three came out in the measured order. From the stack with no layer, which wasn't the check's zero, they were 0.20 V off. The measured values were interpolated or scaled from other doses, and the other elements and quantities are unchecked at this one. No measured shift was compared for Tm.", "limits": "There is no silicon channel, gate metal or fixed charge, and the layer was put at the interface by hand. The potentials have no explicit long-range electrostatics. PET-MAD's energies favour large dipoles more than r²SCAN's do, so it probably exaggerates differences between layers. The slab's free faces can set its gap. The melt's height is fixed by an assumed volume for each oxide, which the added thickness mostly repeats.", "note": "This is one small glass. Its step scatters from glass to glass by 0.6 to 1.2 V, depending on the layer, so only the mean of many is a prediction. A state's shares are as our DFT code divides it among the atoms, and another division would give other shares.", "caution": "Some of these results are doubtful; see the notes after them.", "zero_of_the_shifts": "The blank only adds HfO₂ to HfO₂, which should shift nothing, yet its vacuum step lies 0.41 ± 0.05 V from that of the stack with no layer, for an unknown cause. So the zero of these shifts is unsure by about that much, and those from the blank were mostly more negative than the measured ones. This layer's mean shift is negative from the blank and positive from the stack with no layer, so the calculation doesn't show which way it moves a threshold.", "threshold_shift_of_all_cells_V": {"mean": -0.392, "standard_error": 0.08, "cells": 128, "mean_from_the_stack_with_no_layer": 0.018}, "r2SCAN": {"vacuum_step_hafnia_less_silica_eV": -2.028, "slab_gap_eV": 3.956, "highest_filled_state_shares": {"O": 0.96, "Si": 0.02, "Hf": 0.0, "Tm": 0.02}, "lowest_empty_state_shares": {"O": 0.4, "Si": 0.0, "Hf": 0.6, "Tm": 0.0}, "threshold_shift_V": 0.172, "largest_force_left_eV_per_angstrom": 1.106, "dopants": {"Tm": {"effective_coordination_number": 5.15, "oxygen_bond_angstrom": 2.204, "share_of_its_oxygens_on_Si": 0.56, "share_of_its_oxygens_on_Hf": 0.5}}, "Si_O_Si_bridges": 36, "oxygens_on_one_Si": 25, "O_O_bonds": 0}, "structure_from_the_learned_potentials": {"cell_angstrom": [10.5, 10.5, 31.0], "elements": "O O Si O O Si O Si Si O O O Si O O O O O O O O O O Si O O O O O Si Si O Si Si O O O O Si O O O O Si Si O Si Si Si O O Si Si O Si O O O Si O O O Si O Si O O Si O O O Si O O Hf O O O Hf O Hf O O O O O O Hf O O Hf O O O O O Hf O Hf O Hf O Hf O Hf Hf O Hf Hf Hf O Hf O O Hf O O Hf O Hf O Hf O O O O O O O O Hf Hf O Hf O O O O Hf O Hf O O O Tm Tm O Tm Tm O Tm O Tm Tm O O O O O O O O Tm O O Tm O O O Tm O O Tm Tm", "tags": "101110010000011110111100011001100101111000100010100000101101001000011010121221211211122112111121122211222212222121212122112212211112111222211212111111111111111111111111111111", "positions_angstrom": [[6.853, 8.424, 11.806], [4.267, 9.809, 9.088], [6.234, 9.611, 12.891], [9.035, 3.657, 18.038], [1.477, 10.218, 13.793], [1.011, 0.326, 7.041], [6.202, 9.382, 7.168], [5.624, 5.995, 13.655], [4.406, 6.244, 7.509], [1.91, 1.123, 5.939], [3.037, 5.492, 7.9], [6.726, 3.792, 5.48], [10.164, 8.204, 6.928], [1.125, 6.518, 10.232], [8.778, 3.215, 14.957], [7.064, 0.505, 16.544], [8.518, 3.685, 11.989], [7.624, 4.59, 7.898], [2.566, 8.992, 10.776], [4.526, 7.876, 17.807], [3.726, 2.146, 13.41], [2.634, 1.031, 10.53], [8.337, 10.475, 8.158], [10.288, 6.881, 9.469], [7.386, 8.302, 9.206], [1.95, 4.073, 9.674], [8.982, 9.773, 11.074], [5.408, 3.419, 7.762], [9.9, 5.67, 8.463], [10.334, 7.345, 15.055], [1.91, 3.402, 16.28], [10.489, 1.35, 7.746], [3.357, 1.663, 6.466], [1.899, 5.226, 10.824], [8.288, 2.269, 6.826], [1.192, 4.706, 12.199], [5.704, 2.46, 15.174], [1.597, 3.949, 14.745], [8.121, 8.445, 10.699], [9.252, 4.658, 5.976], [2.946, 2.609, 7.747], [0.332, 9.541, 6.315], [10.35, 8.543, 16.236], [2.288, 4.052, 8.075], [7.985, 3.82, 6.508], [8.599, 2.178, 9.462], [6.987, 4.127, 11.818], [4.647, 9.438, 7.547], [2.736, 10.2, 9.669], [0.233, 6.815, 6.293], [1.908, 10.267, 8.265], [6.268, 4.406, 8.751], [8.918, 1.454, 8.064], [4.84, 5.424, 6.144], [3.199, 7.63, 16.772], [10.433, 8.205, 8.542], [3.016, 9.117, 16.183], [6.456, 3.981, 10.282], [7.622, 9.087, 7.821], [9.138, 7.167, 10.616], [4.16, 0.255, 6.694], [5.475, 5.844, 8.718], [0.982, 5.867, 18.084], [4.175, 7.852, 7.3], [10.364, 5.351, 6.931], [8.543, 8.26, 6.768], [1.026, 4.237, 7.074], [4.982, 3.0, 13.82], [9.994, 6.489, 18.356], [4.233, 2.712, 5.55], [4.77, 9.769, 12.201], [5.255, 3.833, 6.165], [0.188, 2.305, 19.928], [6.776, 0.659, 25.46], [1.572, 2.442, 21.418], [6.779, 4.158, 25.47], [1.525, 0.657, 25.46], [5.928, 6.214, 19.447], [2.82, 9.399, 25.091], [4.445, 0.774, 17.724], [6.838, 5.728, 21.216], [9.546, 2.407, 23.701], [1.044, 4.527, 17.202], [8.017, 0.988, 21.005], [9.541, 6.043, 15.639], [9.217, 7.659, 25.512], [6.824, 5.905, 23.508], [4.742, 7.814, 19.954], [0.375, 4.209, 21.88], [6.821, 9.408, 23.503], [2.062, 5.624, 21.515], [0.425, 0.595, 21.873], [5.943, 9.549, 19.727], [1.37, 6.978, 14.693], [6.825, 2.415, 23.506], [7.831, 3.909, 20.786], [9.986, 7.64, 20.114], [1.573, 5.903, 23.508], [2.823, 2.402, 25.094], [6.777, 7.66, 25.462], [9.784, 0.473, 20.041], [3.413, 9.32, 19.761], [8.072, 9.405, 25.087], [4.293, 9.401, 23.701], [0.159, 0.656, 23.987], [8.073, 2.405, 25.091], [6.037, 9.467, 14.478], [8.073, 5.906, 25.093], [2.821, 5.9, 25.096], [0.158, 7.656, 23.987], [3.966, 7.653, 25.518], [7.009, 9.672, 21.415], [3.971, 4.151, 25.52], [9.34, 0.052, 18.142], [5.407, 7.653, 23.99], [0.603, 7.519, 21.766], [4.295, 5.903, 23.708], [4.462, 0.558, 19.718], [1.524, 7.652, 25.463], [0.162, 4.156, 23.991], [5.614, 4.221, 21.918], [5.906, 6.515, 16.841], [9.217, 0.653, 25.512], [9.544, 9.407, 23.695], [1.237, 5.5, 19.668], [3.965, 0.648, 25.514], [1.575, 2.412, 23.507], [2.871, 1.041, 20.844], [3.299, 7.146, 21.152], [5.536, 0.652, 21.801], [8.57, 9.592, 16.682], [5.412, 4.155, 23.994], [6.611, 4.65, 17.043], [6.549, 2.51, 21.289], [2.933, 3.914, 21.347], [4.298, 2.405, 23.707], [1.571, 9.404, 23.504], [9.221, 4.154, 25.514], [5.407, 0.653, 23.988], [5.987, 7.727, 21.704], [8.576, 4.512, 16.438], [1.528, 4.155, 25.469], [0.574, 9.366, 19.764], [9.545, 5.906, 23.704], [10.316, 3.487, 13.369], [7.599, 1.427, 14.718], [4.536, 7.094, 13.216], [9.682, 4.274, 19.91], [4.279, 7.821, 11.208], [7.017, 8.215, 16.96], [1.224, 10.362, 15.86], [2.011, 7.033, 17.668], [1.967, 9.424, 21.322], [10.014, 9.878, 13.115], [4.658, 4.627, 13.931], [6.573, 5.578, 12.389], [3.283, 5.872, 11.368], [6.515, 6.31, 14.94], [8.671, 9.047, 20.57], [9.322, 0.129, 15.076], [1.388, 1.878, 16.362], [3.446, 3.563, 16.777], [5.321, 9.74, 16.486], [6.184, 2.968, 12.676], [10.077, 1.56, 12.63], [5.248, 2.77, 17.326], [7.258, 0.392, 12.786], [5.545, 2.349, 19.562], [8.707, 6.266, 20.798], [8.481, 1.478, 11.328], [4.003, 6.509, 15.91], [9.556, 7.985, 13.803], [2.994, 0.446, 12.482], [2.607, 5.626, 13.74]]}, "structure_after_r2SCAN": {"cell_angstrom": [10.5, 10.5, 31.0], "elements": "O O Si O O Si O Si Si O O O Si O O O O O O O O O O Si O O O O O Si Si O Si Si O O O O Si O O O O Si Si O Si Si Si O O Si Si O Si O O O Si O O O Si O Si O O Si O O O Si O O Hf O O O Hf O Hf O O O O O O Hf O O Hf O O O O O Hf O Hf O Hf O Hf O Hf Hf O Hf Hf Hf O Hf O O Hf O O Hf O Hf O Hf O O O O O O O O Hf Hf O Hf O O O O Hf O Hf O O O Tm Tm O Tm Tm O Tm O Tm Tm O O O O O O O O Tm O O Tm O O O Tm O O Tm Tm", "tags": "101110010000011110111100011001100101111000100010100000101101001000011010121221211211122112111121122211222212222121212122112212211112111222211212111111111111111111111111111111", "positions_angstrom": [[6.863, 8.272, 11.739], [4.267, 9.809, 9.088], [6.29, 9.327, 12.958], [9.143, 3.167, 17.631], [1.608, 10.146, 13.759], [1.011, 0.326, 7.041], [6.202, 9.382, 7.168], [5.963, 5.771, 13.592], [4.406, 6.244, 7.509], [1.91, 1.123, 5.939], [3.037, 5.492, 7.9], [6.726, 3.792, 5.48], [10.164, 8.204, 6.928], [1.115, 6.489, 10.25], [8.822, 3.097, 14.86], [7.212, 0.072, 16.395], [8.878, 3.729, 11.759], [7.624, 4.59, 7.898], [2.637, 8.891, 10.749], [4.506, 7.371, 17.53], [4.129, 2.022, 13.073], [2.578, 0.939, 10.545], [8.337, 10.475, 8.158], [10.288, 6.881, 9.469], [7.386, 8.302, 9.206], [1.933, 4.042, 9.662], [8.947, 9.738, 11.02], [5.408, 3.419, 7.762], [9.9, 5.67, 8.463], [10.715, 6.88, 14.719], [2.21, 2.944, 16.114], [10.489, 1.35, 7.746], [3.357, 1.663, 6.466], [1.896, 5.189, 10.814], [8.288, 2.269, 6.826], [1.312, 4.619, 12.212], [6.045, 2.088, 14.909], [1.859, 3.575, 14.632], [8.121, 8.39, 10.666], [9.252, 4.658, 5.976], [2.946, 2.609, 7.747], [0.332, 9.541, 6.315], [10.33, 7.88, 15.981], [2.288, 4.052, 8.075], [7.985, 3.82, 6.508], [8.599, 2.178, 9.462], [7.347, 4.119, 11.669], [4.647, 9.438, 7.547], [2.727, 10.126, 9.664], [0.233, 6.815, 6.293], [1.908, 10.267, 8.265], [6.268, 4.406, 8.751], [8.918, 1.454, 8.064], [4.84, 5.424, 6.144], [3.104, 7.146, 16.261], [10.433, 8.205, 8.542], [3.114, 8.764, 15.987], [6.547, 4.028, 10.265], [7.622, 9.087, 7.821], [9.135, 7.127, 10.6], [4.16, 0.255, 6.694], [5.475, 5.844, 8.718], [1.038, 5.418, 17.738], [4.175, 7.852, 7.3], [10.364, 5.351, 6.931], [8.543, 8.26, 6.768], [1.026, 4.237, 7.074], [5.434, 2.729, 13.569], [9.93, 5.812, 17.716], [4.233, 2.712, 5.55], [4.753, 9.467, 12.422], [5.255, 3.833, 6.165], [0.314, 1.791, 19.567], [6.866, 0.161, 25.103], [1.674, 1.977, 21.055], [6.869, 3.661, 25.113], [1.614, 0.159, 25.104], [5.914, 5.713, 19.161], [2.91, 8.902, 24.735], [4.564, 0.373, 17.48], [6.907, 5.242, 20.866], [9.636, 1.909, 23.344], [1.359, 3.948, 17.176], [8.151, 0.462, 20.663], [10.088, 5.363, 14.866], [9.307, 7.161, 25.156], [6.914, 5.408, 23.152], [4.756, 7.38, 19.595], [0.463, 3.726, 21.521], [6.911, 8.911, 23.146], [2.102, 5.193, 21.175], [0.511, 0.095, 21.508], [6.011, 9.073, 19.389], [1.896, 6.696, 14.804], [6.915, 1.918, 23.15], [7.952, 3.443, 20.436], [10.094, 7.105, 19.708], [1.662, 5.405, 23.152], [2.913, 1.905, 24.737], [6.866, 7.162, 25.105], [9.897, -0.049, 19.674], [3.497, 8.921, 19.438], [8.162, 8.908, 24.73], [4.382, 8.904, 23.344], [0.248, 0.159, 23.63], [8.163, 1.907, 24.734], [6.342, 8.806, 14.482], [8.163, 5.408, 24.737], [2.911, 5.403, 24.739], [0.248, 7.158, 23.631], [4.056, 7.155, 25.162], [7.118, 9.153, 21.044], [4.061, 3.654, 25.164], [9.672, -0.413, 17.716], [5.497, 7.156, 23.634], [0.59, 7.053, 21.44], [4.385, 5.406, 23.351], [4.575, 0.141, 19.444], [1.614, 7.155, 25.107], [0.251, 3.658, 23.634], [5.718, 3.714, 21.563], [5.936, 6.052, 16.722], [9.307, 0.156, 25.155], [9.634, 8.909, 23.338], [1.07, 5.389, 19.417], [4.055, 0.15, 25.157], [1.665, 1.915, 23.15], [2.986, 0.596, 20.568], [3.317, 6.744, 20.841], [5.671, 0.153, 21.469], [8.605, 9.084, 16.445], [5.502, 3.658, 23.638], [6.759, 4.248, 16.921], [6.74, 2.009, 20.974], [2.943, 3.509, 20.831], [4.387, 1.908, 23.35], [1.661, 8.906, 23.148], [9.31, 3.656, 25.158], [5.496, 0.156, 23.632], [6.065, 7.232, 21.362], [8.718, 4.396, 16.3], [1.618, 3.658, 25.112], [0.681, 8.828, 19.412], [9.635, 5.408, 23.348], [10.363, 3.503, 13.407], [8.037, 1.162, 14.625], [4.784, 6.76, 13.12], [9.781, 3.737, 19.5], [4.377, 7.665, 11.185], [7.114, 7.723, 16.963], [1.233, 9.958, 15.836], [2.057, 6.58, 17.371], [2.059, 8.938, 20.983], [10.267, 9.669, 12.89], [5.086, 4.337, 13.747], [6.965, 5.516, 12.342], [3.334, 5.774, 11.296], [6.847, 5.972, 14.902], [8.766, 8.546, 20.138], [9.474, -0.461, 14.87], [1.653, 1.443, 16.224], [3.76, 3.084, 16.54], [5.388, 9.237, 16.384], [6.677, 2.794, 12.457], [9.776, 1.408, 12.855], [5.584, 2.288, 17.056], [7.148, 0.196, 12.83], [5.747, 1.858, 19.277], [8.743, 5.79, 20.307], [8.329, 1.413, 11.355], [4.158, 6.051, 15.606], [10.34, 7.624, 13.355], [3.11, 0.35, 12.457], [3.0, 5.182, 13.606]]}, "notes_on_the_results": {"known_limit": "Where our DFT code holds a lanthanide's 4f shell in the core, it uses pslibrary's PAW files with an added f projector. That projector was set by agreement with VASP, so a repeat in VASP isn't wholly independent. "}, "run_times": ["melt and quench of 2 cells with the learned potential PET-MAD, 64 runs (174 atoms): 3,238 to 5,021 s each on 4 vCPUs (AMD EPYC).", "r²SCAN relaxation in our DFT code, 128 runs (174 atoms): 156 to 1,093 s each on 16 vCPUs (AMD EPYC, Intel Xeon).", "HSE06 single point in our DFT code, 4 runs (174 atoms): 609 to 1,750 s each on 16 vCPUs (AMD EPYC, Intel Xeon)."]}